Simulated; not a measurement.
{"formula": "BaGa2SnS6", "space_group": "C2/c", "property": "electric field gradients and quadrupole couplings", "method": {"name": "r²SCAN+rVV10", "program": "dft", "known_error": "In our tests on 74 crystals, 83 quadrupole couplings of various elements lay typically 10% from the measured ones, and within 25% four times in five, though small ones can be far off."}, "notes": ["The gradients are for atoms at rest. Vzz is the tensor's principal value of largest size. A coupling is the size of eQVzz/h, for the isotope's tabulated quadrupole moment Q (Stone, IAEA, INDC(NDS)-0833, 2021). A site's number counts its element's sites in the structure's order.", "Spin–orbit coupling is left out, which can move the gradients at and beside Sn. In our tests it moved some heavy elements' by next to nothing, and Bi's in Bi₂Se₃ by over half."], "caution": "Some of these results are doubtful; see the notes after them.", "values": {"sites": {"Ba": {"Vzz_1e21_V_per_m2": 7.65, "asymmetry": 0.2, "isotope": "137Ba", "quadrupole_coupling_size_MHz": 43.6, "highest_NQR_line_MHz": 22.0}, "Ga": {"Vzz_1e21_V_per_m2": 1.54, "asymmetry": 0.87, "Vzz_axis": "at 84° to its shortest bond (to S)", "isotope": "69Ga", "quadrupole_coupling_size_MHz": 6.38, "highest_NQR_line_MHz": 3.57}, "Sn": {"Vzz_1e21_V_per_m2": 5.48, "asymmetry": 0.69}, "S1": {"Vzz_1e21_V_per_m2": -11.3, "asymmetry": 0.25, "isotope": "33S", "quadrupole_coupling_size_MHz": 18.9, "highest_NQR_line_MHz": 9.55}, "S2": {"Vzz_1e21_V_per_m2": 11.3, "asymmetry": 0.9, "isotope": "33S", "quadrupole_coupling_size_MHz": 19.0, "highest_NQR_line_MHz": 10.7}, "S3": {"Vzz_1e21_V_per_m2": 14.3, "asymmetry": 0.86, "isotope": "33S", "quadrupole_coupling_size_MHz": 24.0, "highest_NQR_line_MHz": 13.4}}}, "structure": {"cell": {"a": 12.714, "b": 11.274, "c": 6.95, "beta": 107.73}, "sites": [["Ba", "4e", 0, 0.1775, 0.25], ["Ga", "8f", 0.2091, 0.0909, 0.7772], ["Sn", "4e", 0, 0.6055, 0.25], ["S", "8f", 0.1026, 0.4168, 0.1331], ["S", "8f", 0.1329, 0.0349, 0.0127], ["S", "8f", 0.1504, 0.2784, 0.6696]], "relaxed_in": "r²SCAN+rVV10", "starting_structure": "a calculated one from the Alexandria database"}, "ground_state": {"method": "r²SCAN+rVV10", "program": "dft", "energy_above_hull_meV_per_atom": 81, "magnetic_order": "none"}, "notes_on_the_results": {"notes": ["By Löwdin's projections, Ga's p orbital along the axis of Vzz holds 0.56 electrons, and the two across it 0.57 each on average. These counts move charge from anions to cations, so they compare only between sites with like neighbours, and to about 0.03 electron. In our tests an imbalance of under 0.2 electron followed the gradient poorly.", "Where the asymmetry is near 1, Vzz's sign and axis say little.", "The remaining notes are on the crystal's structure and ground state.", "The crystal's relaxation moved far from the starting structure.", "At its size, the gap in r²SCAN+rVV10 is typically 20 to 40% too narrow, by our tests, and can be under half the real one."]}, "run_times": {"this_property": ["r²SCAN+rVV10 single point with electric field gradients (20 atoms, 90 k-points): 10 s on 16 vCPUs (AMD EPYC).", "r²SCAN+rVV10 single point (20 atoms, 90 k-points): 17 s on 16 vCPUs (AMD EPYC).", "Together these used 7.2 vCPU-minutes."]}}